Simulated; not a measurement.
{"formula": "La3CoBi", "space_group": "Cmmm", "property": "magnetic ground state among collinear orders", "method": {"name": "r²SCAN+rVV10", "program": "dft", "known_error": "On metals with no moment on V to Ni or in an f shell in our tests, it told rightly whether a magnet has a net moment or is an antiferromagnet in 4 of 7, gave moments to 7 of 18 that have no magnetic order, and made weak magnets' moments several times too large. Its competing phases and elements may have used any of our builds. Put on one zero, their energies agreed within 0.13 meV per atom in nine of ten, but about one magnetic run in fifty ended in another state."}, "notes": ["The moments are spins alone, and a site's is that within a sphere whose radius is about 0.4 of its atom's shortest bond.", "A label such as La2 counts that element's sites, in the structure's order.", "The values leave out spin–orbit coupling.", "r²SCAN puts the magnetic metals Cr, Fe and Co too low in energy beside many of their compounds, so one that has been made can seem unstable, most of all where that element is among its competing phases."], "caution": "Some of these results are doubtful; see the notes after them.", "structure": {"cell": {"a": 7.817, "b": 15.19, "c": 4.897}, "sites": [["La", "4e", 0.25, 0.25, 0], ["La", "4g", 0.1974, 0, 0], ["La", "4j", 0, 0.379, 0.5], ["Co", "4i", 0, 0.4032, 0], ["Bi", "4j", 0, 0.1442, 0.5]], "relaxed_in": "r²SCAN+rVV10", "starting_structure": "a calculated one from the Alexandria database"}, "values": {"magnetic_order": "antiferromagnetic", "kind_of_order_is_decided_in_this_method": true, "net_moment_μB_per_formula_unit": 0.0, "site_moments_μB": {"La2": [0.06, -0.06], "La3": [0.04, -0.04], "Co": [0.01, -0.01], "Bi": [0.01, -0.01]}, "list_of_orders": [{"order": "the ground state's order (spins opposed in none of the La3–La3 pairs at 4.90 Å and all at 5.53 Å)", "energy_meV_per_magnetic_atom": -5.1}, {"order": "spins opposed in all of the Co–La3 pairs at 2.48 Å, none of the La3–La3 pairs at 4.90 Å and half at 5.53 Å", "energy_meV_per_magnetic_atom": -2.8}, {"order": "spins opposed in all of the Co–La3 pairs at 2.48 Å, half of the La3–La3 pairs at 4.90 Å and 3/4 at 5.53 Å", "energy_meV_per_magnetic_atom": -2.3}, {"order": "parallel spins", "energy_meV_per_magnetic_atom": 0}]}, "ground_state": {"method": "r²SCAN+rVV10", "program": "dft", "energy_above_hull_meV_per_atom": 62}, "notes_on_the_results": {"notes": ["By their coarse meshes of k-points, the list's energies can be several meV off.", "Another structure of this formula, one built by analogy with a form of La₃CoSb, in space group Pnma, lies 61 meV per atom below the crystal.", "Spins are parallel out to 4.90 Å, and opposed in all of the La3–La3 pairs at 5.53 Å and in none of the La2–La2 pairs at 5.79 Å. Each spin is spread over several atoms or lies between them. The spin density's absolute value adds up to 0.57 μB per formula unit, and the moments within atomic spheres, without their signs, to 0.12. The state that counts as parallel spins has a net moment of 0.47 μB per formula unit. DFT often gives a metal weak moments that the real one lacks, so this one's may not be real.", "This is the lowest state found from 24 collinear starts. The list's distances and energies, per magnetic atom, are from rougher runs with fewer k-points, on the structure relaxed from parallel spins. With the full k-points, and relaxed only where that promised a gain, this state lies 3.6 meV per magnetic atom below parallel spins. Relaxing this order promised next to no gain, so its structure is the one to which the parallel start relaxed. Most of the moment lies outside the spheres of the atoms that count as magnetic, so these energies aren't couplings between those atoms' spins. The list leaves out the starts that lost their opposed spins, or that were compared only on other k-points, and some higher states. On the structure relaxed from parallel spins, this order lies 3.6 meV per magnetic atom below them with the full k-points, and 3.5 below them with a finer mesh. The atoms that count as magnetic here are 2/3 of the La."]}}